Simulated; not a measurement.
{"material": "amorphous Ge₄₀Sb₉Te₅₁", "nominal_atomic_percent": {"Ge": 40.0, "Sb": 9.0, "Te": 51.0}, "how_its_cells_were_made": "A learned potential (a NEP) cooled 6 melts of about 99 atoms (starting temperature 1200 K) at 0.7 to 6.3 K/ps, under 0.3 GPa, and another, PET-MAD, annealed them. VASP, in r²SCAN+rVV10 without spin, then relaxed each glass's atoms and volume at 0 K. The melts were cooled under a load, which was chosen to bring six trial glasses near their measured densities. So fast a quench leaves more disorder than a real glass has, and the composition may really crystallise or unmix.", "remarks": ["Some of these results are doubtful; see the notes after them."], "cell": "Number 1 of 5. One cell's values scatter about the glass's.", "atoms_in_the_cell": {"Ge": 39, "Sb": 8, "Te": 50}, "structure": {"method": "A learned potential's quench, last relaxed in r²SCAN+rVV10 by our DFT code.", "cubic_cell_side_angstrom": 14.494, "positions_angstrom": {"Ge": [[4.52, 7.46, 11.41], [12.42, 5.04, 0.37], [11.45, 14.18, 12.22], [8.15, 1.74, 12.58], [8.66, 13.25, 9.8], [8.11, 6.71, 6.09], [0.09, 3.92, 5.4], [11.64, 14.0, 2.33], [12.83, 12.06, 9.2], [6.33, 2.31, 2.42], [13.19, 8.13, 9.09], [5.16, 6.49, 6.83], [1.07, 12.24, 2.33], [3.04, 14.41, 1.25], [9.47, 1.22, 0.14], [3.89, 14.33, 11.6], [1.41, 5.63, 13.89], [2.88, 2.37, 0.53], [11.34, 1.38, 4.78], [12.08, 9.99, 3.54], [5.24, 10.06, 5.93], [10.48, 4.97, 8.69], [4.72, 10.94, 13.73], [6.44, 8.98, 13.88], [13.71, 12.83, 6.37], [5.1, 12.24, 3.26], [9.87, 12.31, 12.97], [1.87, 10.92, 10.48], [10.25, 9.99, 13.87], [0.01, 2.47, 7.43], [12.1, 10.07, 1.05], [8.6, 0.2, 5.24], [5.88, 0.75, 12.89], [2.34, 3.26, 4.66], [4.26, 7.79, 8.86], [5.13, 14.03, 7.78], [6.62, 3.18, 6.74], [2.1, 6.64, 1.67], [8.03, 4.94, 1.06]], "Sb": [[10.46, 7.6, 12.48], [6.29, 7.68, 3.17], [2.4, 1.08, 7.6], [14.45, 8.78, 0.79], [10.78, 8.86, 5.7], [0.73, 6.34, 8.67], [2.71, 0.59, 4.67], [4.43, 3.58, 10.45]], "Te": [[9.4, 2.48, 6.44], [0.15, 6.47, 5.89], [10.78, 6.11, 5.56], [12.85, 3.29, 3.62], [5.75, 14.29, 0.89], [3.69, 4.14, 6.84], [13.67, 10.03, 10.89], [3.48, 11.9, 5.47], [10.65, 4.49, 11.59], [10.38, 11.35, 10.11], [0.64, 3.14, 14.04], [9.26, 13.29, 1.06], [7.72, 7.85, 11.83], [7.19, 10.9, 4.48], [11.12, 12.25, 4.37], [9.77, 1.08, 10.54], [10.22, 6.67, 0.91], [12.56, 0.71, 7.18], [6.2, 9.52, 8.3], [10.63, 7.65, 9.27], [2.47, 5.71, 11.43], [0.09, 14.17, 4.01], [13.26, 12.42, 0.69], [8.0, 4.39, 12.46], [7.12, 5.06, 4.05], [13.82, 3.88, 9.52], [0.29, 9.92, 3.56], [9.12, 2.52, 2.35], [6.31, 1.64, 9.15], [11.96, 1.5, 14.03], [5.51, 6.73, 0.62], [1.24, 13.14, 8.27], [8.24, 9.92, 1.06], [13.85, 6.44, 2.31], [6.0, 0.98, 4.77], [13.63, 14.0, 10.9], [2.27, 13.36, 13.39], [3.4, 4.28, 2.43], [2.88, 9.29, 12.51], [2.32, 1.76, 10.76], [3.93, 7.95, 4.83], [7.73, 12.93, 7.34], [7.71, 5.35, 8.42], [2.16, 9.28, 8.31], [4.65, 12.41, 9.97], [4.93, 3.29, 13.38], [13.23, 9.58, 6.91], [7.35, 12.44, 11.98], [4.01, 10.24, 1.72], [13.66, 6.69, 13.01]]}}, "density": {"method": "The volume that VASP's r²SCAN+rVV10 gave after the learned potential's quench.", "known_error": "It was about 4% under the measured density in 32 chalcogenide glasses and films.", "g_per_cm3": 5.56}, "thermal_conductivity": {"method": "Calculated by the harmonic theory of Allen and Feldman, in r²SCAN+rVV10 without spin, by our plane-wave PAW DFT code. That relaxed the cell's atoms again at its volume, to 0.003 eV/Å, and found its force constants by perturbation theory, at 300 eV and Γ. They were interpolated to 4×4×4 wavevectors, with the long-ranged forces of the Born charges. A mode's diffusivity sums its couplings to the others by the heat flux, and we gave that sum's delta function a Gaussian's standard deviation of 0.32 meV, which is four spacings of the lower half of the modes. The modes have Bose–Einstein statistics, and the structure is frozen at every temperature. Anharmonicity, the long free paths of sound waves, any electrons' heat and a film's interfaces are left out.", "known_error": "It usually reads low, and it failed its check on changes. For about 35 chalcogenide glasses and films at room temperature, it gave a median of about 0.75 of the measured value, and 0.6 to 1.15 for eight in ten. Most bulk selenides read about 0.7, as did Ge₂Sb₂Te₅, the best-measured film, while one laboratory's films and two Te-rich glasses mostly read high. It followed the changes among bulk Ge–Ga–Se glasses, but among like tellurides it did worse than assuming none. Other temperatures are unchecked, and many such glasses soften or crystallise below 600 K.", "at_300_k_w_per_m_k": 0.159, "along_x_y_and_z_at_300_k_w_per_m_k": [0.153, 0.166, 0.159], "by_temperature_w_per_m_k": {"100 K": 0.148, "150 K": 0.155, "200 K": 0.157, "250 K": 0.159, "300 K": 0.159, "400 K": 0.16, "500 K": 0.16, "600 K": 0.16}}, "dielectric_response": {"method": "Perturbation theory in r²SCAN+rVV10 by our DFT code, on one shifted k-point, with the ions' part from the harmonic modes at Γ. One soft mode can dominate that part in a cell.", "known_error": "These weren't checked against measurements, and defect levels in a quenched cell's gap can inflate them. In 99 chalcogenide cells the electronic constant was a median 6% above that of a method in VASP, and the static one 9%. In this cell, the program warned that the k-points may be too few for this response.", "electronic_dielectric_constant": 20.8, "static_dielectric_constant": 54.9, "mean_born_charges_e": {"Ge": 2.0, "Sb": 2.51, "Te": -1.96}}, "notes_on_the_results": {"remarks": ["1 of the 6 melts showed Bragg peaks at first, and ended amorphous only when cooled again, faster.", "1 of the 6 melts ended with crystallites or stacked layers, and is left out."]}, "run_times": ["r²SCAN+rVV10 relaxation, perturbation theory with a field and Allen–Feldman sums in our DFT code (97 atoms): 1,034 s on 16 vCPUs (AMD EPYC)."]}